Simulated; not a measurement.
{"formula": "CaGaSn", "space_group": "P3m1", "property": "optical response and colour of a metal", "method": {"name": "r²SCAN", "program": "dft", "known_error": "In our tests on 21 metals, its reflectance near 633 nm missed the measured one by 4 percentage points in the median, but by 19 to 28 in copper, TiN and AuAl₂, and in an earlier test by 38 in VN."}, "notes": ["The spectrum is that of independent particles, without local fields or spin–orbit coupling. The free electrons' damping isn't calculated, but taken as 0.1 eV. The transitions between bands are smeared by 0.1 eV, and their lifetimes, which would smooth peaks and dips, are left out.", "A reflectance is a flat surface's at normal incidence, and the colour is that of its mirror reflection in daylight. They and ε are means over polarisations. The film is free-standing and has that mean ε, and the sunlight is AM1.5G. The sphere is far smaller than the wavelength, and a value for a range is a mean over photon energy. The dip is the lowest clear local minimum from 390 to 750 nm, and its place is only rough.", "The lowest plasmon is taken as the first energy at which ε₁ rises through zero with an ε₂ under 2, or under 5 if that zero is sharp. The strongest peak of energy loss can lie far higher. Over 8 eV ε₁ often grazes zero, so the plasmon can be many eV wide, and another zero could have counted. Its energy hasn't been tested against measurement."], "caution": "The crystal's structure or ground state is in some doubt; see the notes after the results.", "values": {"unscreened_plasma_energy_of_free_electrons_eV": 3.9, "least_unscreened_plasma_energy_over_polarisations_eV": 3.66, "polarisation_of_plasmon_and_onset": "along c", "lowest_plasmon_eV": 13.01, "interband_onset_eV": 0.64, "reflectance_percent": {"450 nm": 46, "550 nm": 45, "633 nm": 51, "650 nm": 52}, "permittivity_at_633_nm": {"ε1": 2.4, "ε2": 17}, "dip_in_reflectance": {"wavelength_nm": 490, "reflectance_percent": 38}, "interband_ε2": {"0.5 eV": 0.14, "0.75 eV": 2.4, "1 eV": 4.2, "1.25 eV": 10, "1.5 eV": 19, "2 eV": 16, "3 eV": 18, "5 eV": 6.4}, "colour_CIELAB": {"L*": 73, "a*": 6, "b*": 1, "C*": 6}, "sunlight_absorbed_by_an_opaque_piece_percent": 52, "daylight_through_a_10_nm_film_percent": 28, "width_of_hyperbolic_range_eV": 0.13, "absorption_of_a_small_sphere_in_water_um2_per_um3": {"400 to 700 nm": 14, "700 to 1350 nm": 4.7}, "mean_interband_ε2_from_800_to_2500_nm": 6.9}, "structure": {"cell": {"a": 4.433, "c": 4.596}, "sites": [["Ca", "1a", 0, 0, 0], ["Ga", "1b", "1/3", "2/3", 0.3873], ["Sn", "1c", "2/3", "1/3", 0.5527]], "relaxed_in": "r²SCAN", "starting_structure": "a calculated one from the Alexandria database"}, "ground_state": {"method": "r²SCAN", "program": "dft", "energy_above_hull_meV_per_atom": 66, "magnetic_order": "none"}, "notes_on_the_results": {"notes": ["The free electrons' plasma energy is 3.90 eV (3.7 across c and 4.4 along c). The plasmon is given for light polarised along c, where the crystal conducts best. That polarisation's ε₁ first rises through zero at 1.06 eV, but with an ε₂ of 5.3 that is too damped to count as a plasmon. The lowest zero that is sharp, or has little loss, is the plasmon at 13.01 eV.", "Up to 8 eV, the mean ε₂ of the transitions between bands has local peaks of 29 at 1.7 eV and 20 at 3.4 eV. For light polarised along c, the ε₂ of the transitions between bands first reaches 1 at 0.64 eV. A clear window, in which it stays under 1 just above the plasmon, is looked for only where the plasmon lies under 5 eV.", "At 633 nm, by axis, ε is 5.3 + 20i across c and −3.5 + 12i along c. Depending on the polarisation, it reflects 50% across c and 52% along c, a contrast of 2 points.", "Between 0.5 and 5 eV, a small sphere of it in water absorbs with its most prominent peak at 2.23 eV, where its cross-section for each volume is 17 μm² per μm³ and ε is −0.96 + 5.9i for the polarisation that absorbs most. By 5 eV that cross-section has risen further, to 71. The sphere's plasmon needs ε₁ near −3.5 and a small ε₂.", "From 0.81 eV to 0.94 eV the crystal is hyperbolic: ε₁ is negative for one polarisation and positive for another, and in both larger in size than ε₂. The loss matters least at 0.87 eV, where ε is 9.0 + 5.4i across c and −8.9 + 5.5i along c. Its lower end is set by the positive ε₁, and just beyond it ε is 5.2 + 5.5i across c. Its upper end is set by the negative ε₁, and just beyond it ε is −4.7 + 5.1i along c.", "The remaining notes are on the crystal's structure and ground state.", "The crystal lies 66 meV per atom above another structure of this formula, one from the Materials Project in space group P6_3/mmc."]}, "run_times": {"this_property": ["r²SCAN single point with independent-particle optics (3 atoms, 900 k-points, 450-point k-mesh for the optics, 47 bands, k·p interpolation between the k-points): 26 s on 4 vCPUs (Intel Xeon)."]}}